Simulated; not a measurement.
{"formula": "ScZrW4", "space_group": "F-43m", "property": "electric field gradients and quadrupole couplings", "method": {"name": "r²SCAN", "program": "dft", "known_error": "In our tests on 74 crystals, 83 quadrupole couplings of various elements lay typically 10% from the measured ones, and within 25% four times in five, though small ones can be far off."}, "notes": ["The gradients are for atoms at rest. Vzz is the tensor's principal value of largest size.", "Spin–orbit coupling is left out, which can move the gradients at and beside W. In our tests it moved some heavy elements' by next to nothing, and Bi's in Bi₂Se₃ by over half.", "We haven't compared a gradient at W with measurement, so the known error doesn't cover it."], "structure": {"cell": {"a": 7.615}, "sites": [["Sc", "4a", 0, 0, 0], ["Zr", "4c", 0.25, 0.25, 0.25], ["W", "16e", 0.6253, 0.6253, 0.6253]], "relaxed_in": "r²SCAN", "starting_structure": "a calculated one from the Alexandria database"}, "values": {"sites": {"Sc": {"Vzz_1e21_V_per_m2": 0.0}, "Zr": {"Vzz_1e21_V_per_m2": 0.0}, "W": {"Vzz_1e21_V_per_m2": -14.1, "asymmetry": 0.0, "Vzz_axis": "along ⟨111⟩"}}}, "ground_state": {"method": "r²SCAN", "program": "dft", "energy_above_hull_meV_per_atom": 37, "magnetic_order": "none"}, "notes_on_the_results": {"notes": ["Among the atoms of W, Vzz lies along 4 different directions.", "By Löwdin's projections, W's d orbitals hold 5.10 electrons, and dxy + dx²−y² − (dxz + dyz)/2 − dz² is −0.06, with z along the axis of Vzz. These counts move charge from anions to cations, so they compare only between sites with like neighbours, and to about 0.03 electron. A positive imbalance makes Vzz more positive, but uneven p orbitals, which aren't counted, often outweigh it."]}, "run_times": {"this_property": ["r²SCAN single point with electric field gradients, 2 runs (6 atoms): 15 s (12×12×12 k-mesh) and 21 s (15×15×15 k-mesh) on 4 vCPUs (AMD EPYC).", "r²SCAN single point (6 atoms, 9×9×9 k-mesh): 11 s on 4 vCPUs (AMD EPYC).", "Together these used 3.1 vCPU-minutes."]}}